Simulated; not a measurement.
{"formula": "La3Ir2Pt2Si4", "space_group": "Immm", "property": "electric field gradients and quadrupole couplings", "method": {"name": "r²SCAN", "program": "dft", "known_error": "These runs use's own PAW data, which differ from the ground state's."}, "notes": ["The gradients are for atoms at rest. Vzz is the tensor's principal value of largest size. A coupling is the size of eQVzz/h, for the isotope's tabulated quadrupole moment Q (Stone, IAEA, INDC(NDS)-0833, 2021). A site's number counts its element's sites in the structure's order.", "Spin–orbit coupling is left out, which can move the gradients at and beside Ir and Pt. In our tests it moved some heavy elements' by next to nothing, and Bi's in Bi₂Se₃ by over half.", "We haven't compared a gradient at Pt with measurement, so the known error doesn't cover it."], "structure": {"cell": {"a": 4.199, "b": 4.207, "c": 24.773}, "sites": [["La", "2a", 0, 0, 0], ["La", "4j", 0.5, 0, 0.3541], ["Ir", "4i", 0, 0, 0.2493], ["Pt", "4j", 0.5, 0, 0.1002], ["Si", "4i", 0, 0, 0.4512], ["Si", "4j", 0.5, 0, 0.1997]], "relaxed_in": "r²SCAN", "starting_structure": "a guess, made by putting other elements into another crystal's structure, and relaxing or resizing it with learned potentials"}, "values": {"sites": {"La1": {"Vzz_1e21_V_per_m2": -2.58, "asymmetry": 0.65, "isotope": "139La", "quadrupole_coupling_size_MHz": 12.9, "highest_NQR_line_MHz": 2.63}, "La2": {"Vzz_1e21_V_per_m2": -5.41, "asymmetry": 0.74, "isotope": "139La", "quadrupole_coupling_size_MHz": 26.9, "highest_NQR_line_MHz": 5.43}, "Ir": {"Vzz_1e21_V_per_m2": 2.37, "asymmetry": 0.35, "Vzz_axis": "along c", "isotope": "191Ir", "quadrupole_coupling_size_MHz": 46.8, "highest_NQR_line_MHz": 23.9}, "Pt": {"Vzz_1e21_V_per_m2": 48.1, "asymmetry": 0.14}, "Si1": {"Vzz_1e21_V_per_m2": 1.76, "asymmetry": 0.16}, "Si2": {"Vzz_1e21_V_per_m2": -1.24, "asymmetry": 0.31}}}, "ground_state": {"method": "r²SCAN", "program": "dft", "energy_above_hull_meV_per_atom": 0, "magnetic_order": "none"}, "notes_on_the_results": {"notes": ["By Löwdin's projections in the DFT code, Ir's d orbitals hold 8.07 electrons, and dxy + dx²−y² − (dxz + dyz)/2 − dz² is −0.22, with z along the axis of Vzz. These counts move charge from anions to cations, so they compare only between sites with like neighbours, and to about 0.03 electron. A positive imbalance makes Vzz more positive, but uneven p orbitals, which aren't counted, often outweigh it.", "The gradient at Pt is what is left of large parts that cancel.", "The gradient at Ir is less sure than the known error says.", "At La1, La2, Pt, Si1 and Si2, a coarser mesh of k-points may change the gradient by up to a quarter, or by 0.04 × 10²¹ V/m² where it is small."]}, "run_times": {"this_property": ["r²SCAN single point with electric field gradients (11 atoms, 880 k-points): 2.4 min on 4 vCPUs (Intel Xeon).", "r²SCAN single point with electric field gradients on a coarser k-mesh as a check (11 atoms, 400 k-points): 49 s on 4 vCPUs (Intel Xeon).", "r²SCAN single point (11 atoms, 400 k-points): 46 s on 4 vCPUs (AMD EPYC).", "Together these used 16 vCPU-minutes."]}}